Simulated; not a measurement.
{"formula": "Np3AmO8", "space_group": "R-3m", "property": "magnetic ground state among collinear orders", "method": {"name": "r²SCAN", "program": "dft", "known_error": "On compounds of Ce, Yb and the actinides in our tests, it told rightly whether a magnet has a net moment or is an antiferromagnet in 29 of 41, and gave moments to 30 of 43 that have no magnetic order."}, "notes": ["The moments are spins alone, and a site's is that within a sphere whose radius is about 0.4 of its atom's shortest bond.", "A label such as Np1 counts that element's sites, in the structure's order.", "The values with spin–orbit coupling rest on a further run, with no atom moved and the spins started along c. All the others leave it out. A small change in an actinide's spin doesn't show that the coupling matters little.", "The polarisation is averaged over about 0.1 eV.", "Nearly all the compounds of Am from which the hull is built are copies of like elements' compounds, so a missing competing phase is likelier than usual.", "A partly filled 5f shell has several states in r²SCAN, and a calculation can end in one that is up to 0.1 eV per atom above the lowest, with another gap and another ranking of the magnetic orders. In our tests against measurement, r²SCAN bound trivalent americium too weakly, by about 0.8 eV for each Am atom, and tetravalent by 0.4. So it can make americium divalent where it really isn't.", "The moments on neptunium and americium are the spins alone, without the orbital moment, which opposes the spin and is usually as large or larger. The real moments on neptunium and americium, and their order, may be quite different, or they may vanish.", "r²SCAN can give a metal moments that are too large, or that the real one lacks, and can choose the wrong order."], "caution": "Some of these results are doubtful; see the notes after them.", "structure": {"cell": {"a": 3.842, "c": 37.211}, "sites": [["Np", "3a", 0, 0, 0], ["Np", "6c", 0, 0, 0.2496], ["Am", "3b", 0, 0, 0.5], ["O", "6c", 0, 0, 0.0619], ["O", "6c", 0, 0, 0.1894], ["O", "6c", 0, 0, 0.3125], ["O", "6c", 0, 0, 0.4353]], "relaxed_in": "r²SCAN", "starting_structure": "a guess, made by putting other elements into another crystal's structure, with its cell estimated from like compounds, by learned potentials and a fit to DFT's volumes"}, "values": {"magnetic_order": "ferromagnetic", "kind_of_order_is_decided_in_this_method": true, "net_moment_μB_per_formula_unit": 14.0, "magnetisation_T": 1.03, "site_moments_μB": {"Np1": 2.62, "Np2": 2.48, "Am": 5.16, "O2": -0.11, "O4": -0.04}, "spin_polarisation_at_fermi_level_percent": 100, "whole_band_gap_of_the_insulating_spin_eV": 3.73, "with_spin_orbit": {"sizes_of_spin_moments_μB": {"Np": {"from": 2.36, "to": 2.48}, "Am": 4.94}, "net_spin_moment_μB_per_formula_unit": 13.46}, "without_it_on_the_same_k_points": {"sizes_of_spin_moments_μB": {"Np": {"from": 2.48, "to": 2.62}, "Am": 5.16}, "net_spin_moment_μB_per_formula_unit": 14.0}, "list_of_orders": [{"order": "parallel spins", "energy_meV_per_magnetic_atom": 0}, {"order": "spins opposed in none of the Am–Np2 pairs at 3.80 Å and all of the Np1–Np2 pairs at 3.82 Å", "energy_meV_per_magnetic_atom": 11.8}, {"order": "spins opposed in 1/6 of the Am–Np2 pairs at 3.80 Å and 1/6 of the Np1–Np2 pairs at 3.82 Å", "energy_meV_per_magnetic_atom": 19.5}, {"order": "Am opposed to Np (spins opposed in all of the Am–Np2 pairs at 3.80 Å and none of the Np1–Np2 pairs at 3.82 Å)", "energy_meV_per_magnetic_atom": 34}]}, "ground_state": {"method": "r²SCAN", "program": "dft", "energy_above_hull_meV_per_atom": 6}, "notes_on_the_results": {"notes": ["By their coarse meshes of k-points, the list's energies can be several meV off.", "The crystal lies 6 meV per atom above another structure of this formula, one built by analogy in space group Cmmm.", "This is the lowest state found from 14 collinear starts. The list's distances and energies, per Np or Am atom, are from rougher runs with fewer k-points, on the structure relaxed from parallel spins. With the two compared states relaxed and with the full k-points, the best other state lies 10.3 meV per Np or Am atom higher. The list leaves out further states, from +26 up.", "The ground state's Fermi level lies about 0.4 eV below a gap of about 0.3 eV, with 1 hole between them for every 12 atoms. It is a half-metal, with its gap in the minority spin. r²SCAN puts the filled 5f levels of neptunium and americium too high and the empty ones too low, which can close a gap, and then makes its magnetic order and spin polarisation unreliable. Such salts are usually insulators, so the real crystal may well have a gap."]}}